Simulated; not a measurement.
{"formula": "MoNiPt2", "space_group": "I4/mmm", "property": "magnetic moments under pressure", "method": {"name": "r²SCAN, from cells of slightly less and more volume with the shape and atoms relaxed, at 0 K", "program": "dft", "known_error": "In our tests of r²SCAN on three strongly magnetic metals, the net moment's fall with pressure was within 12% of the measured one in two of them, but three times too small in YFe₂, and in 29 crystals whose d ln m/d ln V was 1 or more, another meta-GGA found no magnetic order in half, and typically differed by a factor of two in the rest."}, "notes": ["The values leave out spin–orbit coupling."], "caution": "The crystal's structure or ground state is in some doubt; see the notes after the results.", "values": {"log_moment_slope_with_log_volume": 8.13, "hydrostatic_bulk_modulus_GPa": 278}, "structure": {"cell": {"a": 3.798, "c": 7.789}, "sites": [["Mo", "2a", 0, 0, 0], ["Ni", "2b", 0, 0, 0.5], ["Pt", "4d", 0, 0.5, 0.25]], "relaxed_in": "r²SCAN", "starting_structure": "a calculated one from the Alexandria database"}, "ground_state": {"method": "r²SCAN", "program": "dft", "energy_above_hull_meV_per_atom": 35, "magnetic_order": "ferromagnetic"}, "notes_on_the_results": {"notes": ["With 2% less and more volume (steps of 0.02 in ln V), and the shape and atoms relaxed, in the same magnetic order, the pressure changes by +5.85 and −5.26 GPa, which is a bulk modulus of 278 GPa. Each 1% of volume changes a by 0.34% and c by 0.31%.", "The integral of the spin density's size, which is 0.13 μB per atom, changes by −14.19% when squeezed and by +18.35% when stretched, so d ln m/d ln V is 8.13. The net moment changes by −0.041 and +0.052 μB per formula unit.", "The remaining notes are on the crystal's structure and ground state.", "DFT often gives a metal weak moments that the real one lacks, so this one's may not be real."]}, "run_times": {"this_property": ["r²SCAN relaxation in a fixed cell, 7 runs (4 atoms, 3,888 k-points, spin-polarised, 1 step): 11 to 19 s each on 16 vCPUs (Intel Xeon), summing to 1.8 min."]}}